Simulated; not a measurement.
{"formula": "Ba2SrS3", "space_group": "P-3m1", "property": "refractive index and optical absorption", "method": {"name": "r²SCAN+rVV10 by independent particles, moved to HSE06's gap, without excitons, local fields, phonons or spin–orbit coupling", "program": "dft", "known_error": "In our tests on 54 crystals with direct gaps over 1.2 eV, it missed the refractive index measured below the gap by 3% on average, while Abbe numbers were about a quarter too high, and absorption near the edge was often only half the measured."}, "notes": ["The onsets share the error of HSE06's gap. In our tests on 150 semiconductors to which it gave 1 to 4 eV, HSE06 missed the measured gap by 0.3 eV on average, and was up to about 1 eV too narrow in ionic ones.", "The remaining notes are on the crystal's structure and ground state.", "The gap in r²SCAN+rVV10 is typically 20 to 30% too narrow, by our tests."], "values": {"refractive_index_at_long_wavelengths": 2.1, "electronic_permittivity": 4.39, "refractive_index_at_589_nm": 2.19, "birefringence_at_long_wavelengths": 0.004, "birefringence_at_589_nm": 0.005, "abbe_number": 15, "onset_of_direct_absorption_at_1_per_μm_eV": 3.41, "onset_above_band_gap_eV": 0.26, "onset_of_direct_absorption_at_10_per_μm_eV": 3.63, "direct_absorption_at_589_nm_per_μm": 0, "efficiency_of_an_ideal_solar_cell_0.5_μm_thick_by_direct_absorption_percent": 1.5}, "structure": {"cell": {"a": 4.427, "c": 10.878}, "sites": [["Ba", "2d", "1/3", "2/3", 0.3271], ["Sr", "1a", 0, 0, 0], ["S", "1b", 0, 0, 0.5], ["S", "2d", "1/3", "2/3", 0.8457]], "relaxed_in": "r²SCAN+rVV10", "starting_structure": "a calculated one from the Open Quantum Materials Database"}, "ground_state": {"method": "r²SCAN+rVV10", "program": "dft", "energy_above_hull_meV_per_atom": 12, "magnetic_order": "none"}, "notes_on_the_results": {"notes": ["Every transition is moved up by 0.64 eV, which makes the least direct gap 3.40 eV, as in HSE06. The band gap in HSE06 is 3.15 eV, and without phonons nothing is absorbed between the two.", "The transition across r²SCAN+rVV10's least direct gap, at M, is allowed: its Kane energy 2|p|²/m is 2.58 eV, as a mean over polarisations (2.5 across c and 2.6 along c). That is summed over the 2 transitions within about 0.03 eV of the lowest.", "The polarisations' onsets lie close together: their spread, from where one reaches 1 per μm to where all do, is 0.01 eV.", "Up to 10 eV, the mean ε₂, smoothed, has a peak of 7.1 at 7.4 eV.", "Sunlight (AM1.5G) offers 1.2 mA/cm² above the band gap of 3.15 eV, of which a film 500 nm thick on a mirror, with no reflection at its front, absorbs 0.6 by direct transitions. With only the radiative loss of a perfect absorber with that gap, a film's efficiency would be 1.5%."]}, "run_times": {"this_property": ["HSE06 single point with band energies (6 atoms, 75 k-points, bands at 3 k-points): 13 s on 16 vCPUs (AMD EPYC).", "r²SCAN+rVV10 single point with independent-particle optics, 2 runs (6 atoms, 144 k-points): 13 s (1 k-point for the optics, 30 empty bands) and 1.9 min (48 empty bands) on 4 vCPUs (AMD EPYC).", "Together these used 12 vCPU-minutes."]}}